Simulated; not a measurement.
{"step": "Ti(N(CH3)2)2(NH)Cl* → Ti(N(CH3)2)2Cl* + NH*", "face": "TiN(100)", "about": "Part of a network of reactions for the thermal atomic layer deposition of TiN on itself. The slab was cut from the crystal at rev-vdW-DF2's lattice (a = 4.230 Å), and is 6.4 Å thick, with its lowest 50% of atoms held and N and Ti outermost. In rev-vdW-DF2 it had the lowest surface energy of 6 endings with the film's own formula, of 6 low-index faces that aren't polar, each in its smallest cell. In rev-vdW-DF2's tests of this slab with Cl, CO and an adatom, a finer k-mesh than the energies' moved an energy of adsorption by up to 0.03 eV (1.4%), a wider cell (where the site was the same) by 0.010 eV (0.5%), and more held layers by 0.12 eV (6.2%), where the percentages are of those energies' mean size. Its low work function can bring the program's warning of density in the vacuum, but 7.5 Å more vacuum moved the energies of NH₃, NH₂ and Br by under 0.001 eV (0.1% of their binding). Vibrations are taken on a rigid slab, so by the reduced mass the stretch of a bond to one of its N, other than H's, can be a quarter or more too low.", "method": "Plane-wave PAW DFT in our DFT code. rev-vdW-DF2 made the structures and vibrations, from starts that learned potentials proposed, and r²SCAN+rVV10, optB88-vdW and RPBE are single points on those structures. optB88-vdW is close kin to rev-vdW-DF2, so their agreement shows little, and RPBE has no dispersion, so it binds large fragments too weakly. A star marks what is adsorbed. Each fragment is alone in its cell on a clean face, where a film that grows is crowded and rough. Energies are electronic, with no zero-point energy unless they say so. The slab is Ti48N48, with its lowest 48 atoms held, in a cell of 1.07 nm² by 25 Å, with a dipole correction. Its k-mesh is 2×2 shifted for structures and 3×3 for energies, which are extrapolated from a Gaussian smearing of 0.2 eV. Each energy had a search for lower electronic states. rev-vdW-DF2's also tested for a magnet, and the other methods have spin only where it found one. Wavenumbers are with the slab held still, so by the reduced mass the stretch of a bond to one of its atoms is too low, by up to about half where that atom is much the lighter. Reactants and products are each at their lowest found, and apart, from runs that aren't among those timed here. Atoms count as bonded within 1.22 times the sum of their covalent radii plus 0.1 Å, and hollows of different stacking aren't told apart.", "search": "The learned potential PET-MAD began 18 scans and 40 guesses with the bonds half made, and refined the lowest, which it also tried at 24 other places. Another learned potential climbed from 32 copies of the lowest tops. DFT tried 3 of the lowest paths, and a lower one may exist. Moves between sites and conformers are taken to be faster than the step. One calculator jumped between all these structures, which is the likely cause of any warning on its trajectory's energy.", "known_errors": ["Against 15 barriers of small molecules on Ru, Rh, Ir and NiAl, derived from measurements (three are those of functionals that match molecular beams, one of them RPBE), the mean absolute error was 0.41 eV (46% of the mean size) in rev-vdW-DF2, 0.50 (55%) in r²SCAN+rVV10, 0.35 (39%) in optB88-vdW and 0.16 (18%) in RPBE. On average rev-vdW-DF2 put the 7 from the gas 0.56 eV (77%) too low, the 5 splittings on the surface 0.29 eV (31%) too low and the 3 recombinations 0.28 eV (22%) too high. In rev-vdW-DF2, 29 differences between them of over 0.2 eV (0.87 on average) were 58% off, and 86% had the right sign. So rev-vdW-DF2 missed our pass mark (0.2 eV and 25%, with differences under 50% off and 85% right in sign). RPBE met it. Trends between faces are barely tested. No measured case had a halogen, a precursor or a large ligand, or was on Mo or a silicide.", "In all 26 whole reactions that were checked against tabulated enthalpies (of metal halides, carbonyls and RuO₄), all four methods put the way from the gaseous precursor to the film too far uphill, by a mean 1.6 to 1.9 eV a molecule (47% to 57% of the mean size). Their spread doesn't show this error, and how it's shared among the steps is unknown.", "A random 162 steps were searched again on PET-MAD alone, about three times as hard and from another seed. In rev-vdW-DF2 its top was over 0.1 eV lower (about 14% of a typical barrier) in 24, and that much higher in 11. Only 10 of the lower ones were converged saddles that lead to the products, and those were at most 0.5 eV lower.", "As a test of the program alone, VASP made r²SCAN+rVV10 single points on the same structures for 1099 steps of smaller fragments without spin. Its barriers differed from our DFT code's by a mean 0.004 eV (0.6% of their mean size), and by at most 0.03."], "outcome": "The top is a saddle that was converged on DFT's forces, with a negative curvature along its mode. DFT relaxations from its two sides gave the structures before and after it. Those could stop at 0.05 eV/Å, so either may be a shelf and no true minimum.", "top_above_the_reactants_eV": {"rev-vdW-DF2": 2.71, "r²SCAN+rVV10": 2.85, "optB88-vdW": 2.69, "RPBE": 2.6, "range": "0.25 eV, 9% of their mean size (0.16 eV without RPBE)"}, "reaction_energy_eV": {"rev-vdW-DF2": 2.15, "r²SCAN+rVV10": 2.28, "optB88-vdW": 2.11, "RPBE": 1.74, "range": "0.54 eV, 26% of their mean size (0.17 eV without RPBE)", "signs": "agree"}, "rates": {"about": "By transition-state theory, at kT/h over the highest in free energy of the top and the two sides, with no tunnelling, diffusion or count of equivalent paths. Where two fragments meet, a constant is per site, and is to be multiplied by both coverages. The adsorbate's atoms vibrate harmonically on a rigid slab, with imaginary modes and those under 50 cm⁻¹ raised to that, which understates the entropy of what is loosely bound.", "°C": [200, 300, 400], "forward": {"rev-vdW-DF2_zero_point_change_to_the_top_eV": -0.06, "rev-vdW-DF2_prefactor_over_the_top_at_300_°C_per_s": "4.4e+13", "log10_rate_constant_per_s": {"rev-vdW-DF2": [-14.7, -9.7, -6.2], "r²SCAN+rVV10": [-16.3, -11.0, -7.3], "optB88-vdW": [-14.5, -9.6, -6.1], "RPBE": [-13.5, -8.7, -5.4], "range": [2.8, 2.3, 1.9], "range_without_RPBE": [1.8, 1.4, 1.2]}}, "backward": {"rev-vdW-DF2_zero_point_change_to_the_top_eV": 0.0, "rev-vdW-DF2_prefactor_over_the_top_at_300_°C_per_s": "1.4e+12", "log10_rate_constant_per_s": {"rev-vdW-DF2": [6.2, 7.2, 7.9], "r²SCAN+rVV10": [6.0, 7.1, 7.8], "optB88-vdW": [5.9, 7.0, 7.7], "RPBE": [3.0, 4.6, 5.7], "range": [3.2, 2.6, 2.2], "range_without_RPBE": [0.3, 0.2, 0.2]}}}, "in_rev-vdW-DF2": {"apart": {"Ti(N(CH3)2)2(NH)Cl*": "Ti to 1 N and 4 Ti; N to 1 Ti (×3); Cl to 1 Ti", "Ti(N(CH3)2)2Cl*": "Ti to 1 N and 4 Ti; N to 1 Ti (×2); Cl to 1 Ti", "NH*": "N to 1 Ti"}, "along_the_path": {"before": {"eV_against_the_top_on_the_structures_mesh": -2.07, "parting_Ti1–N21_Å": 1.89, "bonded": "Ti to 1 N and 4 Ti; N to 1 Ti (×3); Cl to 1 Ti"}, "top": {"eV_against_the_top_on_the_structures_mesh": 0.0, "parting_Ti1–N21_Å": 3.49, "bonded": "Ti to 1 N and 4 Ti; N to 1 Ti (×2); Cl to 1 Ti; N to 2 Ti"}, "after": {"eV_against_the_top_on_the_structures_mesh": -0.16, "parting_Ti1–N21_Å": 3.86, "bonded": "Ti to 1 N and 4 Ti; N to 1 Ti (×2); Cl to 1 Ti; N to 2 Ti"}}, "at_the_top": {"bonds_to_the_slab_Å": {"Ti1–N(s)": [1.96], "Ti1–Ti(s)": [2.74, 2.91, 3.12, 3.25], "N6–Ti(s)": [2.25], "N15–Ti(s)": [2.32], "Cl20–Ti(s)": [2.69], "N21–Ti(s)": [1.88, 2.47]}, "own_bonds_Å": {"Ti1–N6": 2.05, "C2–N6": 1.47, "N6–C7": 1.47, "Ti1–N15": 2.03, "C11–N15": 1.46, "Ti1–C16": 2.64, "N15–C16": 1.47, "Ti1–Cl20": 2.38}, "bader_charge_e": -1.06, "bader_charges_e": {"Ti1": 1.69, "C2": 0.29, "N6": -1.15, "C7": 0.3, "C11": 0.35, "N15": -1.17, "C16": 0.25, "Cl20": -0.7, "N21": -1.23}, "work_function_eV": {"clean": 3.17, "with_it": 3.24}, "d_band_centre_of_the_bonded_atoms_when_clean_eV": 0.79, "largest_move_of_a_slab_atom_Å": 0.37, "wavenumbers_cm-1": "178i 83 88 93 112 123 137 149 168 180 187 198 231 241 246 267 273 281 296 324 355 364 386 394 499 518 528 578 652 882 908 1010 1033 1051 1057 1086 1095 1101 1109 1196 1200 1365 1381 1391 1394 1412 1417 1426 1429 1440 1450 1463 1466 2768 2810 2852 2873 2877 2894 2898 2918 2923 2981 3061 3064 3340", "structure_Å": "Ti1 0.00 0.00 2.02; C2 -1.51 2.55 2.77; H3 -1.56 2.45 3.87; H4 -2.37 2.04 2.34; H5 -1.60 3.64 2.54; N6 -0.25 2.03 2.23; C7 0.82 2.89 2.76; H8 0.63 3.94 2.46; H9 0.82 2.88 3.87; H10 1.80 2.57 2.41; C11 -3.11 -0.37 2.91; H12 -3.87 -1.17 2.83; H13 -3.52 0.51 2.39; H14 -3.00 -0.10 3.98; N15 -1.85 -0.79 2.33; C16 -1.39 -2.00 3.04; H17 -1.97 -2.90 2.74; H18 -0.33 -2.27 2.78; H19 -1.46 -1.88 4.13; Cl20 2.30 0.01 2.63; N21 1.57 -3.10 1.74; H22 2.19 -2.52 2.33; Ti(s) 2.33 0.09 -0.06; Ti(s) -1.94 -0.82 0.01; Ti(s) 0.69 -2.58 0.17; Ti(s) -0.25 1.81 -0.02; N(s) 0.19 -0.36 0.10; Ti(s) 3.02 -4.07 -0.01"}}, "run_times": ["a search for a fragment's poses with the learned potential PET-MAD (118 atoms): 730 s on 16 vCPUs (AMD EPYC).", "a search for a step's saddles with the learned potential PET-MAD (118 atoms): 2,716 s on 16 vCPUs (AMD EPYC).", "rev-vdW-DF2 search for a saddle and its ends in our DFT code, with the learned potential PET-MAD choosing the steps (118 atoms): 1,126 s on 16 vCPUs (AMD EPYC).", "rev-vdW-DF2 relaxation of a slab in our DFT code (96 atoms): 72 s on 16 vCPUs (Intel Xeon).", "rev-vdW-DF2 single point on a slab in our DFT code, with a search for lower electronic states, 3 runs (96 to 118 atoms): 53 to 375 s each on 16 vCPUs (AMD EPYC, Intel Xeon).", "r²SCAN+rVV10 single point on a slab in our DFT code, with a search for lower electronic states, 2 runs (96 to 118 atoms): 141 to 336 s each on 16 vCPUs (AMD EPYC, Intel Xeon).", "optB88-vdW single point on a slab in our DFT code, with a search for lower electronic states, 2 runs (96 to 118 atoms): 53 to 67 s each on 16 vCPUs (AMD EPYC).", "RPBE single point on a slab in our DFT code, with a search for lower electronic states, 2 runs (96 to 118 atoms): 100 to 125 s each on 16 vCPUs (Intel Xeon).", "searches for saddles and their ends with a learned potential, and not DFT (118 atoms): 29 s on one shared H100.", "rev-vdW-DF2 force constants of an adsorbate by finite differences in our DFT code, 4 runs (118 atoms): 557 to 2,142 s each on 16 vCPUs (AMD EPYC, Intel Xeon)."]}